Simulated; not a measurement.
{"material": "amorphous Hf₅₅Sr₄₅ oxide", "family": "amorphous high-κ oxides", "design": {"base": "Hf", "second": "Sr", "second_percent": 45, "third": null, "third_percent": 0, "fourth": null, "fourth_percent": 0, "nitrogen": 0}, "nominal_atomic_percent": {"Hf": 21.57, "O": 60.78, "Sr": 17.65}, "method": "One cell of this glass, which learned potentials quenched from the melt and DFT then relaxed. One cell's values scatter about the glass's. Springs kept the hot anions from pairing. So fast a quench leaves more disorder than a real glass has, and the composition may really crystallise or unmix. VASP then calculated the cells in r²SCAN+rVV10 at one k-point, without spin. A cell counts as relaxed if no force is over 0.15 eV/Å. A learned potential proposes how the ions follow a strain or a field, and directions in which it slides are pinned. That can leave one cell's modulus a fifth too high. The moduli are Voigt's averages, an upper bound. Neighbours are counted within 1.32 times the cation's usual distance to its three nearest anions, and their means are over the cations. The mean bond length averages each kind of bond's median. The formation energy is from the elements' crystals and molecules, whose runs had their own cutoff and k-meshes, with no correction. The electrons' responses are plain r²SCAN's. The spectrum is of independent electrons on a finer mesh, with the empty bands raised by HSE06's shift. Tauc's line is fitted where α is 30,000 to 200,000 per cm, and no gap is given where it ends well below the cells' lowest transitions. The index is at 633 nm, from ε∞ in a finite field, with that spectrum's dispersion.", "check_against_measurements": {"summary": "Against measurements on dense films and bulk glasses of oxides and oxynitrides, this method's mean error, and its root-mean-square error in a change, were: density 1% low and 5% (45 cases); Young's modulus 18% low and 21% (29 cases); index 1% high and 3% (34 cases); dielectric constant κ 3% low and 37% (76 cases); Tauc gap 13% low and 23% (31 cases, and 1 with no value). Over amorphous materials of all sorts, they were 1% high and 2% for 50 bond lengths, and 1% high and 13% for 53 coordination numbers. No formation energy or thermal conductivity was compared.", "properties": {"density": {"bar": "met", "least_change_taken_as_resolved": "12%"}, "Young's modulus": {"bar": "missed, with an error in a change of 21% (23% among films), against a bar of 11% and 64% for predicting no change", "least_change_taken_as_resolved": "26%"}, "refractive index": {"bar": "missed, with an error in a change of 4.1% among films, against a bar of 3.5% and 19% for predicting no change", "least_change_taken_as_resolved": "7%"}, "dielectric constant κ": {"bar": "missed, with an error in a change of 37% (45% among films), against a bar of 15% and 90% for predicting no change", "least_change_taken_as_resolved": "57%"}, "Tauc gap": {"bar": "missed, with an error in a change of 23%, against a bar of 9% and 39% for predicting no change", "least_change_taken_as_resolved": "26%"}, "mean bond length": {"bar": "missed, with an error in a change of 2.7% among films, against a bar of 2% and 22% for predicting no change", "least_change_taken_as_resolved": "4%"}, "mean coordination number": {"bar": "missed, with an error in a change of 13% (15% among films), against a bar of 10% and 69% for predicting no change", "least_change_taken_as_resolved": "17%"}}}, "atoms_in_the_cell": {"Hf": 22, "O": 62, "Sr": 18}, "density_g_per_cm3": 6.912, "youngs_modulus_gpa": 86.488, "mean_coordination": 6.1, "mean_bond_length_angstrom": 2.309, "formation_energy_ev_per_atom": -3.543, "static_dielectric_constant": 14.157, "refractive_index": 1.908, "tauc_gap_ev": 5.296, "bulk_modulus_gpa": 79.359, "shear_modulus_gpa": 32.801, "electronic_dielectric_constant": 3.542, "hse06_gap_between_levels_at_gamma_ev": 5.028, "failures": [], "structure_from_the_learned_potential": {"cubic_cell_side_angstrom": 11.65, "positions_angstrom": {"Hf": [[5.09, 1.4, 0.723], [0.388, 1.618, 1.633], [8.689, 9.665, 8.667], [4.047, 4.488, 10.241], [7.817, 0.073, 5.554], [10.79, 6.665, 10.301], [6.69, 3.986, 0.142], [4.339, 5.1, 5.15], [9.886, 2.14, 11.004], [4.078, 10.349, 8.065], [8.953, 4.396, 8.897], [3.091, 3.346, 2.132], [7.259, 5.712, 3.361], [10.271, 7.452, 2.384], [8.302, 0.927, 1.731], [10.266, 0.876, 7.395], [7.42, 3.375, 6.423], [1.33, 6.302, 1.023], [1.304, 4.863, 4.015], [5.404, 8.571, 5.004], [11.019, 10.947, 3.719], [5.608, 10.174, 10.93]], "O": [[5.481, 6.633, 5.719], [10.392, 10.93, 8.634], [11.618, 4.502, 5.34], [10.762, 8.861, 3.613], [0.125, 1.647, 11.128], [10.042, 8.55, 9.779], [0.943, 3.433, 2.56], [3.949, 8.749, 3.725], [8.518, 5.023, 7.045], [4.55, 8.917, 6.769], [2.462, 7.949, 0.945], [0.127, 7.683, 6.465], [0.432, 1.318, 7.17], [5.632, 8.797, 0.694], [7.528, 9.944, 10.26], [7.19, 5.502, 1.407], [6.471, 1.461, 6.083], [8.837, 8.282, 1.32], [2.256, 2.046, 0.829], [4.568, 3.726, 0.787], [6.56, 7.577, 3.517], [3.007, 3.503, 4.282], [6.85, 2.459, 1.547], [5.191, 11.554, 9.245], [5.011, 8.863, 9.545], [4.195, 1.576, 2.517], [7.687, 4.055, 4.469], [9.955, 2.212, 1.482], [8.803, 6.087, 9.903], [8.052, 8.276, 7.488], [2.69, 5.382, 2.305], [0.428, 6.417, 2.935], [8.104, 11.333, 7.546], [2.585, 5.371, 11.236], [6.725, 10.149, 4.878], [5.702, 2.43, 10.691], [11.514, 5.238, 11.638], [2.442, 10.027, 9.116], [1.261, 10.599, 4.274], [3.777, 5.722, 8.728], [8.457, 3.58, 10.892], [8.902, 0.55, 11.316], [9.417, 10.999, 2.26], [9.94, 11.309, 5.461], [10.908, 4.937, 8.909], [9.022, 2.097, 6.218], [7.87, 0.998, 3.686], [5.329, 3.799, 6.224], [6.577, 11.61, 0.899], [5.877, 5.403, 10.582], [9.209, 6.232, 3.579], [3.093, 2.9, 9.48], [4.056, 11.393, 0.109], [11.532, 1.266, 3.616], [0.808, 7.152, 9.383], [7.183, 3.255, 8.395], [5.273, 4.956, 3.43], [2.505, 5.98, 5.277], [0.508, 11.262, 1.588], [9.781, 2.255, 8.971], [3.483, 0.224, 6.981], [11.336, 7.664, 0.579]], "Sr": [[4.521, 6.983, 1.95], [5.874, 2.416, 3.9], [5.889, 6.969, 8.082], [2.744, 10.255, 2.037], [10.337, 10.039, 0.141], [2.294, 0.639, 10.239], [9.565, 7.0, 5.99], [7.247, 9.636, 2.453], [0.938, 3.755, 10.16], [10.006, 3.11, 4.167], [1.477, 8.235, 4.615], [7.409, 7.382, 11.306], [4.708, 2.055, 7.848], [2.969, 7.738, 10.16], [7.335, 1.067, 9.426], [1.094, 5.736, 7.348], [0.377, 9.253, 8.181], [1.883, 1.083, 5.353]]}}, "structure_relaxed_by_dft": {"cubic_cell_side_angstrom": 11.599, "positions_angstrom": {"Hf": [[4.99, 1.415, 0.732], [0.433, 1.651, 1.575], [8.676, 9.619, 8.613], [3.792, 4.3, 10.258], [7.818, 0.113, 5.514], [10.681, 6.507, 10.051], [6.497, 4.065, 0.183], [4.352, 5.091, 5.133], [9.95, 2.606, 11.11], [4.145, 10.237, 8.102], [8.841, 4.372, 8.869], [3.063, 3.293, 2.23], [7.275, 5.705, 3.408], [10.26, 7.355, 2.371], [8.281, 1.059, 1.659], [10.163, 0.854, 7.404], [7.329, 3.346, 6.408], [1.452, 6.223, 1.13], [1.315, 4.864, 4.077], [5.454, 8.547, 5.022], [11.035, 10.949, 3.623], [5.668, 10.167, 10.909]], "O": [[5.542, 6.575, 5.687], [10.385, 10.885, 8.684], [11.593, 4.469, 5.41], [10.92, 8.896, 3.365], [0.153, 1.754, 11.072], [10.009, 8.432, 9.708], [0.969, 3.557, 2.427], [4.007, 8.754, 3.728], [8.161, 5.085, 7.079], [4.52, 8.827, 6.755], [2.424, 7.891, 1.007], [0.304, 7.805, 6.469], [0.405, 1.43, 7.246], [5.663, 8.806, 0.756], [7.638, 9.945, 10.292], [7.238, 5.495, 1.443], [6.417, 1.42, 6.056], [8.946, 8.337, 1.284], [2.356, 1.846, 0.955], [4.457, 3.69, 0.858], [6.576, 7.579, 3.501], [2.962, 3.466, 4.337], [6.728, 2.488, 1.526], [5.301, 11.467, 9.226], [5.156, 8.772, 9.534], [4.191, 1.493, 2.591], [7.697, 4.032, 4.469], [9.925, 2.42, 1.579], [8.548, 6.086, 9.777], [8.051, 8.245, 7.413], [2.793, 5.377, 2.42], [0.48, 6.409, 3.021], [8.157, 11.339, 7.542], [2.32, 5.198, 11.246], [6.745, 10.124, 4.878], [5.388, 2.504, 10.59], [10.606, 4.426, 10.579], [2.552, 9.9, 9.218], [1.34, 10.645, 4.217], [3.647, 5.544, 8.714], [8.097, 3.481, 10.764], [8.984, 0.8, 11.345], [9.382, 11.07, 2.24], [9.968, 11.333, 5.409], [10.672, 5.34, 8.254], [8.966, 2.1, 6.223], [7.855, 1.041, 3.673], [5.266, 3.756, 6.218], [6.574, 0.027, 0.806], [5.535, 5.492, 10.728], [9.212, 6.271, 3.662], [2.849, 2.783, 9.351], [4.061, 11.306, 0.109], [11.594, 1.331, 3.57], [0.874, 7.127, 9.482], [7.12, 3.184, 8.374], [5.307, 4.914, 3.424], [2.544, 6.004, 5.255], [0.465, 11.228, 1.538], [9.792, 2.315, 8.931], [3.441, 0.164, 7.075], [11.126, 6.726, 0.538]], "Sr": [[4.598, 7.008, 1.991], [5.861, 2.403, 3.897], [6.088, 6.733, 8.075], [2.8, 10.364, 2.101], [10.153, 10.232, 0.029], [2.226, 0.594, 10.286], [9.74, 6.714, 6.205], [7.295, 9.662, 2.466], [0.53, 3.258, 8.871], [9.971, 3.056, 4.172], [1.552, 8.284, 4.56], [7.41, 7.394, 11.325], [4.729, 1.997, 7.922], [3.128, 7.608, 10.193], [7.406, 1.135, 9.582], [1.372, 5.963, 7.395], [0.458, 9.236, 8.285], [1.922, 1.077, 5.4]]}}, "run_times": ["melt and quench on the learned potential PET-MAD-S 1.6 (with VASP's single points, to correct its pressure), 6 runs (102 atoms): 7,573 to 14,266 s each on 4 vCPUs (AMD EPYC).", "r²SCAN+rVV10 relaxation in VASP, 6 runs (102 atoms): 476 to 3,308 s each on 16 vCPUs (AMD EPYC, Intel Xeon).", "r²SCAN response to a field in VASP, 4 runs (102 atoms): 939 to 2,417 s each on 16 vCPUs (AMD EPYC, Intel Xeon).", "r²SCAN+rVV10 force constants in VASP, 4 runs (102 atoms): 821 to 1,479 s each on 16 vCPUs (AMD EPYC).", "r²SCAN+rVV10 elastic constants in VASP, 6 runs (102 atoms): 1,152 to 2,252 s each on 16 vCPUs (AMD EPYC).", "HSE06 levels in VASP, 4 runs (102 atoms): 318 to 420 s each on 16 vCPUs (AMD EPYC).", "r²SCAN optical spectrum in VASP, 4 runs (102 atoms): 545 to 1,596 s each on 16 vCPUs (AMD EPYC, Intel Xeon)."]}